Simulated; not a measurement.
{"material": "amorphous SiO₂/largely crystalline HfO₂ with an oxide layer of 75% Ga and 25% Eu", "family": "dipole layers between amorphous silica and largely crystalline hafnia", "design": {"dopant": "Eu", "codopant": "Ga", "share": 75}, "added_cations_1e14_per_cm2": {"Eu": 1.81, "Ga": 5.44}, "method": "Learned potentials made this structure. NEP89 quenched the two films, and PET-MAD relaxed them, and then, with every mass set to 25 u, melted the middle of the stack at 5000 K, held it at 3200 K for 4.5 ps, cooled it to 1400 K in 9 ps and then to 100 K, and relaxed it. r²SCAN in VASP at 420 eV (PAW, Γ point, dipole correction) then relaxed it for up to 12 steps, towards 0.12 eV/Å. Atoms tagged 0 stayed where the potentials put them, and those tagged 2 moved as one body. A threshold shift is the vacuum step of a blank, which is the same stack with a layer of HfO₂, less this stack's. The learned potential is poor for open 4f shells, so it melted Y in place of Eu, and only the DFT relaxation tells the two apart. There Eu is trivalent, with its 4f electrons held in the core, so their levels are left out of the gap. Our DFT code has no PAW file of Eu, Gd or Yb with 4f in the core, so VASP calculated these cells. The undoped ones are our DFT code's.", "check_against_measurements": "This method missed its check: for six elements, differences between mean shifts were 0.32 V off, where 0.25 was allowed and predicting no change gives 0.44. That supports a large change's direction, and not its size. The other quantities are unchecked. No measured shift was compared for Eu. No measured shift was compared for Ga.", "limits": "There is no silicon channel, gate metal or fixed charge, and the layer was put at the interface by hand. The potentials have no explicit long-range electrostatics. PET-MAD's energies favour large dipoles more than r²SCAN's do, so it probably exaggerates differences between layers. The slab's free faces can set its gap. The melt's height is fixed by an assumed volume for each oxide, which the added thickness mostly repeats.", "note": "This is one small glass. Its step scatters from glass to glass by 0.6 to 1.2 V, depending on the layer, so only the mean of many is a prediction. A state's shares are of its weight inside VASP's PAW spheres, and another division would give other shares.", "zero_of_the_shifts": "The blank only adds HfO₂ to HfO₂, which should shift nothing, yet its vacuum step lies 0.26 ± 0.05 V from that of the stack with no layer, for an unknown cause. So the zero of these shifts is unsure by about that much, and those from the blank were mostly more negative than the measured ones. This layer's mean shift is negative from the blank and positive from the stack with no layer, so the calculation doesn't show which way it moves a threshold.", "threshold_shift_of_all_cells_V": {"mean": -0.096, "standard_error": 0.076, "cells": 128, "mean_from_the_stack_with_no_layer": 0.169}, "r2SCAN": {"vacuum_step_hafnia_less_silica_eV": -0.579, "slab_gap_eV": 3.269, "highest_filled_state_shares": {"Si": 0.0, "O": 0.9, "Hf": 0.09, "Eu": 0.01, "Ga": 0.0}, "lowest_empty_state_shares": {"Si": 0.06, "O": 0.4, "Hf": 0.12, "Eu": 0.03, "Ga": 0.39}, "threshold_shift_V": -1.262, "largest_force_left_eV_per_angstrom": 0.281, "dopants": {"Eu": {"effective_coordination_number": 5.68, "oxygen_bond_angstrom": 2.323, "share_of_its_oxygens_on_Si": 0.0, "share_of_its_oxygens_on_Hf": 0.82}, "Ga": {"effective_coordination_number": 4.25, "oxygen_bond_angstrom": 1.893, "share_of_its_oxygens_on_Si": 0.41, "share_of_its_oxygens_on_Hf": 0.64}}, "Si_O_Si_bridges": 42, "oxygens_on_one_Si": 12, "O_O_bonds": 0}, "structure_from_the_learned_potentials": {"cell_angstrom": [10.5, 10.5, 29.0], "elements": "Si O O O O Si Si O O O Si O Si O O Si Si O Si Si O O O O O O O Si O O Si O O O O O O O Si O Si Si O O Si O Si O O O O Si O O O O Si O O O Si O O Si O O Si O O Si Si Si O O O O Hf O O Hf Hf O O O O O Hf O O O O O Hf O O O Hf O O O O O O Hf O O Hf Hf Hf O O O O O Hf O O Hf Hf Hf O O Hf O O Hf O O O O Hf Hf O O Hf O Hf O Hf Hf O Hf Hf O Eu O Ga O Eu O O O O O Ga Ga Ga O O O O Ga O Ga", "tags": "11111010010010001101010101001101001111001001101010010010000111100101101111211121121112111212112221221111212212122111111222222121212211222212222211111111111111111111", "positions_angstrom": [[9.039, 0.556, 16.228], [7.398, 7.189, 12.918], [4.291, 7.434, 12.417], [1.426, 9.693, 12.337], [6.708, 4.339, 12.949], [1.683, 9.349, 6.047], [9.214, 6.827, 9.773], [3.358, 4.165, 8.643], [4.925, 0.256, 5.804], [8.483, 8.041, 10.597], [9.61, 0.079, 6.231], [5.833, 0.377, 8.271], [3.996, 1.972, 11.4], [0.012, 7.313, 8.923], [5.95, 8.423, 5.475], [5.747, 9.278, 8.541], [7.837, 2.362, 10.091], [1.176, 3.516, 15.7], [7.364, 8.308, 6.319], [6.667, 0.538, 11.946], [2.105, 6.207, 7.89], [0.519, 4.021, 12.358], [8.967, 1.576, 6.053], [0.055, 1.358, 12.173], [4.511, 8.769, 7.596], [5.436, 8.471, 10.02], [7.072, 8.589, 7.902], [4.584, 9.181, 6.002], [9.015, 2.995, 11.001], [2.557, 1.568, 11.978], [1.116, 0.447, 8.352], [5.087, 0.85, 11.836], [8.209, 4.13, 6.743], [3.106, 8.949, 5.324], [9.457, 8.808, 13.1], [5.768, 5.831, 10.973], [7.415, 0.846, 10.54], [6.887, 9.413, 12.273], [8.014, 2.541, 6.975], [8.266, 6.064, 8.644], [8.247, 8.382, 12.171], [0.682, 6.831, 7.519], [0.907, 7.991, 6.44], [4.484, 3.491, 11.796], [4.818, 7.134, 10.777], [1.533, 2.036, 8.337], [9.907, 2.824, 12.344], [8.243, 2.182, 8.547], [1.514, 4.951, 10.164], [2.145, 10.183, 7.359], [6.48, 2.259, 6.568], [1.338, 0.555, 11.541], [10.131, 0.107, 7.789], [10.202, 5.732, 6.863], [7.475, 4.234, 15.404], [7.892, 6.78, 6.15], [8.597, 5.654, 7.094], [3.987, 2.076, 7.377], [8.492, 9.428, 5.912], [9.786, 5.938, 11.03], [0.734, 5.361, 11.503], [3.546, 6.614, 9.968], [6.606, 3.405, 10.344], [5.31, 1.259, 7.008], [0.48, 10.253, 5.353], [3.772, 1.865, 9.823], [3.064, 2.584, 8.575], [1.199, 0.16, 9.956], [3.126, 5.643, 14.36], [2.675, 5.5, 9.21], [2.832, 6.828, 13.341], [5.91, 4.286, 11.531], [1.695, 0.892, 17.849], [9.743, 5.741, 14.947], [1.965, 9.282, 21.862], [9.151, 3.082, 13.768], [7.737, 6.045, 14.623], [7.118, 0.274, 19.994], [8.964, 9.282, 21.861], [5.214, 1.758, 19.57], [0.967, 9.405, 17.993], [3.716, 8.956, 23.675], [3.897, 0.068, 19.988], [3.527, 5.505, 19.918], [0.333, 10.484, 19.945], [1.961, 1.309, 21.661], [1.799, 6.447, 19.403], [0.288, 5.258, 20.026], [2.267, 0.248, 14.756], [5.464, 4.03, 21.861], [7.414, 1.361, 13.048], [8.965, 4.034, 21.864], [4.254, 9.225, 18.543], [5.663, 9.131, 17.0], [3.714, 1.263, 23.615], [0.213, 6.515, 23.626], [3.716, 10.395, 22.144], [9.483, 4.829, 17.479], [7.215, 6.514, 23.62], [1.966, 4.034, 21.859], [0.024, 7.641, 18.569], [1.637, 5.98, 17.258], [7.953, 2.644, 18.996], [8.901, 0.995, 19.497], [0.217, 3.704, 23.674], [7.411, 5.258, 20.028], [5.464, 7.81, 23.251], [0.214, 10.397, 22.145], [9.702, 3.731, 15.688], [7.213, 3.704, 23.676], [10.416, 2.642, 19.592], [0.214, 8.958, 23.674], [8.962, 1.31, 21.664], [3.385, 2.577, 19.608], [5.504, 5.695, 19.437], [5.55, 3.642, 18.99], [2.408, 8.37, 19.158], [9.079, 4.256, 19.372], [10.111, 6.796, 16.813], [8.964, 7.81, 23.252], [8.966, 6.561, 21.667], [3.716, 6.514, 23.623], [5.464, 2.558, 23.25], [5.462, 1.309, 21.664], [0.214, 1.264, 23.617], [1.666, 1.72, 19.678], [7.213, 8.955, 23.675], [2.955, 9.248, 16.949], [5.462, 6.557, 21.667], [3.728, 3.718, 16.416], [8.965, 2.559, 23.25], [1.964, 7.811, 23.255], [5.868, 2.001, 15.232], [5.293, 7.658, 19.031], [0.215, 5.149, 22.152], [5.466, 9.28, 21.859], [3.715, 5.148, 22.15], [7.215, 1.263, 23.622], [0.592, 9.517, 14.149], [7.215, 5.146, 22.149], [1.963, 6.561, 21.67], [1.965, 2.559, 23.247], [7.216, 10.397, 22.148], [3.714, 3.705, 23.675], [5.817, 3.554, 16.869], [5.857, 5.741, 17.431], [2.477, 4.946, 15.957], [5.044, 9.697, 14.482], [2.598, 1.854, 16.156], [5.081, 1.069, 17.615], [2.393, 8.121, 14.207], [0.392, 8.539, 16.093], [8.81, 2.15, 16.462], [7.729, 10.299, 15.734], [5.999, 0.255, 16.002], [5.776, 8.241, 13.603], [6.278, 7.432, 16.845], [5.915, 7.008, 14.976], [8.1, 7.127, 16.365], [9.51, 10.481, 17.718], [10.204, 0.485, 15.117], [3.381, 9.368, 15.181], [1.669, 6.448, 12.282], [7.111, 2.822, 14.062]]}, "structure_after_r2SCAN": {"cell_angstrom": [10.5, 10.5, 29.0], "elements": "Si O O O O Si Si O O O Si O Si O O Si Si O Si Si O O O O O O O Si O O Si O O O O O O O Si O Si Si O O Si O Si O O O O Si O O O O Si O O O Si O O Si O O Si O O Si Si Si O O O O Hf O O Hf Hf O O O O O Hf O O O O O Hf O O O Hf O O O O O O Hf O O Hf Hf Hf O O O O O Hf O O Hf Hf Hf O O Hf O O Hf O O O O Hf Hf O O Hf O Hf O Hf Hf O Hf Hf O Eu O Ga O Eu O O O O O Ga Ga Ga O O O O Ga O Ga", "tags": "11111010010010001101010101001101001111001001101010010010000111100101101111211121121112111212112221221111212212122111111222222121212211222212222211111111111111111111", "positions_angstrom": [[8.864, 0.434, 16.068], [7.388, 7.134, 12.829], [4.256, 7.391, 12.376], [1.449, 9.614, 12.289], [6.727, 4.317, 12.903], [1.683, 9.349, 6.047], [9.21, 6.825, 9.764], [3.358, 4.165, 8.643], [4.925, 0.256, 5.804], [8.469, 8.046, 10.548], [9.61, 0.079, 6.231], [5.833, 0.377, 8.271], [3.992, 1.95, 11.394], [0.012, 7.313, 8.923], [5.95, 8.423, 5.475], [5.747, 9.278, 8.541], [7.824, 2.321, 10.084], [1.142, 3.388, 15.748], [7.364, 8.308, 6.319], [6.656, 0.489, 11.91], [2.105, 6.207, 7.89], [0.526, 3.966, 12.295], [8.967, 1.576, 6.053], [0.063, 1.284, 12.14], [4.511, 8.769, 7.596], [5.43, 8.462, 10.007], [7.072, 8.589, 7.902], [4.584, 9.181, 6.002], [9.022, 2.93, 10.971], [2.555, 1.529, 11.954], [1.116, 0.447, 8.352], [5.083, 0.825, 11.817], [8.209, 4.13, 6.743], [3.106, 8.949, 5.324], [9.452, 8.755, 13.036], [5.747, 5.799, 10.926], [7.389, 0.798, 10.494], [6.863, 9.372, 12.241], [8.014, 2.541, 6.975], [8.266, 6.064, 8.644], [8.226, 8.354, 12.127], [0.682, 6.831, 7.519], [0.907, 7.991, 6.44], [4.483, 3.469, 11.782], [4.812, 7.119, 10.755], [1.533, 2.036, 8.337], [9.927, 2.757, 12.302], [8.243, 2.182, 8.547], [1.486, 4.944, 10.122], [2.145, 10.183, 7.359], [6.48, 2.259, 6.568], [1.359, 0.494, 11.525], [10.131, 0.107, 7.789], [10.202, 5.732, 6.863], [7.464, 4.145, 15.31], [7.892, 6.78, 6.15], [8.597, 5.654, 7.094], [3.987, 2.076, 7.377], [8.492, 9.428, 5.912], [9.751, 5.909, 11.012], [0.704, 5.325, 11.469], [3.537, 6.614, 9.955], [6.599, 3.37, 10.326], [5.31, 1.259, 7.008], [0.48, 10.253, 5.353], [3.78, 1.858, 9.812], [3.064, 2.584, 8.575], [1.224, 0.12, 9.934], [3.062, 5.563, 14.277], [2.675, 5.5, 9.21], [2.789, 6.774, 13.293], [5.903, 4.265, 11.5], [1.217, 0.788, 17.682], [9.691, 5.598, 14.83], [1.706, 9.212, 21.673], [9.168, 3.015, 13.71], [7.694, 5.911, 14.475], [6.83, 0.256, 19.789], [8.705, 9.212, 21.671], [4.937, 1.62, 19.388], [0.749, 9.309, 17.842], [3.456, 8.886, 23.485], [3.633, -0.019, 19.822], [3.271, 5.376, 19.776], [0.047, 10.418, 19.803], [1.702, 1.239, 21.471], [1.58, 6.363, 19.255], [0.054, 5.173, 19.855], [2.154, 0.256, 14.7], [5.205, 3.96, 21.671], [7.45, 1.316, 12.975], [8.706, 3.964, 21.675], [4.072, 9.096, 18.42], [5.541, 8.985, 16.916], [3.455, 1.193, 23.426], [-0.046, 6.445, 23.436], [3.457, 10.325, 21.955], [9.354, 4.728, 17.355], [6.956, 6.444, 23.431], [1.706, 3.964, 21.67], [-0.167, 7.524, 18.413], [1.53, 5.882, 17.144], [7.721, 2.598, 18.693], [8.63, 0.937, 19.295], [-0.042, 3.634, 23.484], [7.172, 5.146, 19.87], [5.205, 7.74, 23.061], [-0.046, 10.327, 21.956], [9.69, 3.603, 15.621], [6.954, 3.634, 23.486], [10.122, 2.558, 19.446], [-0.046, 8.888, 23.484], [8.703, 1.24, 21.474], [3.038, 2.319, 18.911], [5.26, 5.565, 19.315], [5.265, 3.502, 18.985], [2.208, 8.271, 18.944], [8.855, 4.194, 19.221], [10.02, 6.674, 16.653], [8.705, 7.74, 23.062], [8.706, 6.491, 21.477], [3.457, 6.444, 23.433], [5.205, 2.488, 23.061], [5.203, 1.239, 21.475], [-0.045, 1.194, 23.428], [1.344, 1.609, 19.487], [6.954, 8.885, 23.486], [2.844, 9.382, 16.841], [5.203, 6.487, 21.478], [3.813, 3.696, 16.294], [8.705, 2.489, 23.06], [1.704, 7.741, 23.065], [5.817, 1.882, 15.12], [4.984, 7.49, 18.906], [-0.044, 5.079, 21.962], [5.206, 9.21, 21.669], [3.456, 5.078, 21.96], [6.956, 1.193, 23.432], [0.563, 9.485, 14.09], [6.956, 5.076, 21.959], [1.704, 6.491, 21.48], [1.706, 2.489, 23.057], [6.957, 10.327, 21.958], [3.455, 3.635, 23.485], [5.941, 3.387, 16.853], [5.845, 5.62, 17.382], [2.451, 4.81, 15.882], [4.968, 9.621, 14.369], [2.768, 1.72, 16.384], [4.966, 0.97, 17.446], [2.336, 8.051, 14.17], [0.302, 8.442, 15.977], [8.629, 2.037, 16.271], [7.599, 10.13, 15.521], [5.891, 0.108, 15.858], [5.754, 8.162, 13.548], [6.215, 7.295, 16.718], [5.869, 6.874, 14.859], [8.043, 7.018, 16.204], [9.22, 10.353, 17.585], [10.061, 0.371, 15.008], [3.286, 9.372, 15.051], [1.625, 6.429, 12.228], [7.096, 2.735, 14.02]]}, "run_times": ["melt and quench of 2 cells with the learned potential PET-MAD, 64 runs (164 atoms): 3,142 to 5,667 s each on 4 vCPUs (AMD EPYC).", "r²SCAN relaxation in VASP, 128 runs (164 atoms): 1,102 to 7,473 s each on 16 vCPUs (AMD EPYC, Intel Xeon).", "HSE06 single point in VASP, 4 runs (164 atoms): 1,458 to 1,995 s each on 16 vCPUs (AMD EPYC, Intel Xeon)."]}